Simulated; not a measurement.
{"formula": "Na3AuO2", "space_group": "P4_2/mnm", "property": "lattice thermal conductivity", "of": {"temperature_K": 600}, "method": {"name": "the phonons' Boltzmann equation with three-phonon, four-phonon and isotope scattering, and wave-like tunnelling between branches, on forces from r²SCAN", "program": "The DFT code, phono3py 4.13 and FourPhonon 1.3, with our own scripts for the force constants", "known_error": "In our tests near 300 K, some in PBEsol, crystals that were too anharmonic for this method or had imaginary modes came out at 0.3 to 4 times the measured value."}, "notes": ["An element's sites are numbered in the order in which the structure lists them.", "Wavevectors q are in the reciprocal axes of the conventional cell.", "The values leave out spin–orbit coupling.", "The remaining notes are on the crystal's structure and ground state.", "In our tests on compounds of Rh, Ir, Pd, Pt or Au with oxygen or a halogen, the gap in r²SCAN was typically 30 to 50% narrower than HSE06's, which may itself be too wide."], "caution": "Some of these results are doubtful; see the notes after them.", "structure": {"cell": {"a": 9.655, "c": 4.566}, "sites": [["Na", "4f", 0.1561, 0.1561, 0], ["Na", "8i", 0.1507, 0.4857, 0], ["Au", "4g", 0.1672, 0.8328, 0], ["O", "8i", 0.0167, 0.6898, 0]], "relaxed_in": "r²SCAN", "starting_structure": "a calculated one from the Materials Project"}, "values": {"conductivity_W_per_m_K": null}, "ground_state": {"method": "r²SCAN", "program": "dft", "energy_above_hull_meV_per_atom": 0, "magnetic_order": "none"}, "notes_on_the_results": {"notes": ["The conductivity isn't settled, since in displacements as large as thermal motion's at 600 K the cubic forces are 35.2% of the harmonic ones, and we trust force constants of the lattice at rest only up to 30%. The fitted force constants give no imaginary phonon.", "Its phonons' widths are on average 8.3% of their frequencies, where we trust this perturbation theory only up to 8%. Without four-phonon scattering, whose calculated rates are unsure once they are so high, the mean width would be 4.4%. The solution itself came to 1.50 W/(m K), as a mean over directions. That and the figures below may be far off, and count as no values. In our tests, crystals that were too anharmonic mostly came out at 0.4 to 0.9 times their measured conductivities, but CuI at 4 times. The force constants were fitted to the forces in 58 randomly displaced supercells, with Born charges found by perturbation theory with r²SCAN.", "By direction, the solution came to 1.40 W/(m K) in the plane of a and b, and 1.70 along c.", "The heat capacity is 2.25 MJ/(m³ K). In displacements as large as classical thermal motion's, the cubic forces are 35% of the harmonic ones. The strongest bonds set that figure, which says little of a loosely held atom. Over all the modes, most of which carry little heat, the phonons' widths are on average 8.3% of their frequencies, and would be 4.4% without four-phonon scattering. Four-phonon collisions make 22% of the scattering of those that carry the heat.", "Half of the heat is carried by phonons below 39 cm⁻¹, and nine tenths below 225, in a spectrum that reaches 618 and whose widest gap runs from 417 to 537. Half is carried by free paths of over 9.5 nm, in modes that hold 1.2% of the heat capacity. Half is carried by phonons that are faster than 1.8 km/s, and half by those that live longer than 4.0 ps. These medians follow whichever modes still carry the heat, so more scattering can raise them.", "By frequency, in steps of 50 cm⁻¹ from zero, the shares of the heat are 63, 12, 7, 7, 5 and 3%, with 3% above 300. By branch, counted from the lowest at each wavevector, the first 6 carry 26, 19, 16, 5, 2 and 1%, and the other 66 together 31%.", "These are the 8 modes with the largest shares of the heat on this mesh of 275 wavevectors, each with its number of equivalent wavevectors, its frequency, speed and lifetime, and their joint share: branch 1 at q = (1/5, 0, 0), ×4, 10 cm⁻¹, 1.5 km/s, 86 ps, 5.0%; branch 3 at q = (1/5, 0, 0), ×4, 27 cm⁻¹, 3.7 km/s, 12 ps, 3.9%; branch 3 at q = (1/5, 0, 1/11), ×8, 33 cm⁻¹, 3.2 km/s, 8.7 ps, 3.6%; branch 1 at q = (0, 0, 1/11), ×2, 10 cm⁻¹, 1.6 km/s, 93 ps, 2.6%; branch 2 at q = (0, 0, 1/11), ×2, 10 cm⁻¹, 1.6 km/s, 93 ps, 2.6%; branch 1 at q = (1/5, 1/5, 1/11), ×8, 18 cm⁻¹, 1.7 km/s, 25 ps, 2.5%; branch 1 at q = (1/5, 0, 1/11), ×8, 22 cm⁻¹, 2.6 km/s, 7.1 ps, 1.9%; branch 2 at q = (1/5, 1/5, 0), ×4, 15 cm⁻¹, 1.6 km/s, 36 ps, 1.8%. The modes nearest Γ also stand for the longer waves that the mesh misses, so their shares, and those of the lowest frequencies, depend on the mesh. The four-phonon rates are sampled at random, so the lifetime and share of a mode that is scattered mostly that way can be far off.", "It would be 26% higher without four-phonon scattering, the same with one isotope of each element, and 1% lower by relaxation times, which treat every collision as resisting the flow. Tunnelling between modes gives 26% of it, or 0.39 W/(m K), which is left out of the shares of the heat above. Our own correction for the longest sound waves, which phono3py's mesh samples poorly, gives 9% of the conductivity. In grains of 100 nm, whose walls scatter every phonon, it is 1.31 W/(m K), or 87% as much. That includes 0.39 W/(m K) of tunnelling, which was calculated again with the walls' scattering added to the modes' widths. Of the heat in those grains, tunnelling aside, half is carried below 45 cm⁻¹ and nine tenths below 242, and the lowest three branches carry 54%. With tunnelling, the conductivity within such a grain is 1.22 W/(m K) along a, 1.22 along b and 1.48 along c. Tunnelling isn't calculated again for the mean values without four-phonon scattering and with one isotope of each element, but is held at 0.39 W/(m K).", "By the fitted force constants, the lowest optical mode at Γ is 58 cm⁻¹, moving the atoms mostly along c, with 93% of its kinetic energy on Au; and the lowest mode of the waves that double the cell, at X, is 28 cm⁻¹, moving the atoms mostly along c, with 61% of its kinetic energy on Au, 25% on Na (18% on Na2) and 13% on O. Under 40 cm⁻¹ the fit can be off by tens of cm⁻¹, and can hide a weak instability. A mode can be low because its atoms are heavy, so these shares needn't show which atom is held most loosely.", "At 600 K its phonons are strongly damped. Heat then also shifts their frequencies, which is left out, and can change the value by a third or more.", "A separate calculation of its harmonic spectrum, by frozen waves, found no imaginary mode at its own wavevectors."]}, "run_times": {"this_property": ["Drawing of randomly displaced supercells: 2 s on 4 vCPUs (AMD EPYC).", "r²SCAN single point, 62 runs: from 9 s (72 atoms, 3 k-points) to 29 s (120 atoms, 4 k-points) on 16 vCPUs (AMD EPYC), summing to 18 min.", "r²SCAN DFPT permittivity and Born charges with their ground state (24 atoms, 32 k-points, further k-points of its own for the field's response): 36 s on 16 vCPUs (AMD EPYC).", "phono3py and FourPhonon, phonon Boltzmann transport with three-phonon scattering and randomly sampled four-phonon processes, after a fit of force constants to given forces (24 atoms, 275 three-phonon q-points): 4.0 min on 16 vCPUs (Intel Xeon).", "Together these used 6.0 vCPU-hours."]}}